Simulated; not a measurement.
{"formula": "NiO", "space_group": "Fm-3m", "property": "sound speeds, the Debye temperature, and rough estimates of the thermal conductivity", "method": {"name": "Christoffel's equation for sound, starting from the crystal as relaxed in LDA", "program": "dft", "run_in": "LDA", "by_quantity": ["Debye temperature, longitudinal speed of sound, transverse speed of sound: LDA, from the elastic constants"], "in_general": "The elastic constants, from strained cells in the ground state's own method, give the speeds and the Debye temperature. Cahill's model gives the conductivity of a glass, and Slack's formula a rough one for the crystal, with no scattering calculated and the anharmonicity guessed from Poisson's ratio. In our test on 51 measured crystals, with r²SCAN's elastic constants, Slack's was typically off by a factor of 2.6, either way. The ground state's own program gives the stresses. Our own scripts fit the elastic constants to them, and apply the published formulas."}, "structure": {"cell": {"a": 4.061}, "sites": [["Ni", "4a", 0, 0, 0], ["O", "4b", 0.5, 0.5, 0.5]], "relaxed_in": "LDA", "starting_structure": "a measured one from the Crystallography Open Database"}, "values": {"longitudinal_sound_speed_of_a_polycrystal_in_km/s": 6.91, "shear_sound_speed_of_a_polycrystal_in_km/s": 3.2, "Debye_mean_of_the_sound_speeds_in_km/s": 3.54, "highest_sound_speed_in_any_direction_in_km/s": 7.62, "lowest_sound_speed_in_any_direction_in_km/s": 2.63, "acoustic_impedance_of_a_polycrystal_in_MRayl": 51.2, "Debye_temperature_from_the_elastic_constants_in_K": 519, "least_lattice_thermal_conductivity_at_300_K_by_Cahill's_model_in_W/(m_K)": 1.4, "lattice_thermal_conductivity_at_300_K_by_Slack's_formula_in_W/(m_K)": 13.1}, "notes_on_the_results": {"notes": ["Sound, from the elastic constants by the DFT code's LDA: in a polycrystal 6.91 km/s lengthwise and 3.20 in shear, from a bulk modulus of 252 GPa, a shear modulus of 76.0 GPa and a density of 7.41 g/cm³. Its acoustic impedance is 51.2 MRayl.", "The three waves' speeds in km/s are 7.62, 2.63 and 2.63 along a. Over all directions they range from 2.63 to 7.62.", "Debye temperature: 519 K, from a mean speed of 3.54 km/s, which is over the single crystal's directions and weights the slowest waves most.", "Cahill's model gives 1.40 W/(m K) at 300 K for the conductivity that its lattice would have as a glass, which is roughly the least that it could have.", "Slack's formula gives 13 W/(m K) at 300 K, for 2 atoms in the primitive cell and a Grüneisen parameter of 2.25, which is only guessed from Poisson's ratio, 0.36. No scattering of phonons was calculated."]}, "run_times": {"this_calculation": ["LDA relaxation in a fixed cell for the elastic constants, 5 runs (4 atoms, 25×25×25 k-mesh, spin-polarised, 1 step): 27 s to 2.6 min each on 16 vCPUs (Intel Xeon), summing to 6.3 min."]}}